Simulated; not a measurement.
{"material": "P4₂/mnm MoO₂(001) on C2/m TaAs₂(20-1)", "family": "joints between two conductors", "design": {"substrate": "TaAs2", "film": "MoO2 P4_2/mnm", "fit": 1}, "method": "One abrupt interface between two stoichiometric slabs in vacuum, at 0 K, with the film strained to the substrate. Indices are on the axes of each space group's standard setting. Each crystal was relaxed beforehand in r²SCAN+rVV10 in VASP. The learned potential PET-MAD ranked its faces and endings, and with D3 chose the arrangement, and but for magnetic metals and some other magnets set the film's thinning and inner displacements and each slab's far face, which DFT holds as they are. r²SCAN+rVV10 in our DFT code (PAW, 480 eV, dipole correction) relaxed up to 6 Å on each side of the interface, and the same atoms of each slab alone, for up to three pairs of endings. The values are those of the pair with the highest work of separation less the cost of its two cuts, which is the potential's less what the bare slabs gain in DFT.", "check_against_measurements": {"summary": "The works were compared with published values for 30 pairs. The 6 pairs of solid elements, whose values rest on estimated surface energies, were 0.27 J/m² off (root mean square), but the 24 of a metal on a carbide, nitride or boride, mostly measured as liquid drops and then raised by 28% (the median by which the solid metals' calculated surface energies exceed their liquids' measured surface tensions), were 1.3 J/m² too high on average, and their differences hardly beat predicting none (1.15 against 1.26 J/m²). The work functions of 41 faces, nearly all of elements, were 0.31 eV off, and 0.11 eV too low on average. Works between other compounds, and the distance, are unchecked. About a fifth of the library was added after this comparison: most of its magnets, ordered alloys and semimetals, every crystal of over 24 atoms, and those with Pr, Nd or a noble gas.", "properties": {"work of separation": {"bar": "missed, with an error in a change of 1.18 J/m², against a bar of 0.45 and 1.44 for predicting no change", "least_change_taken_as_resolved": "1.45 J/m²"}, "contact potential": {"bar": "missed, with an error in a change of 0.41 eV, against a bar of 0.30 and 0.82 for predicting no change", "least_change_taken_as_resolved": "0.45 eV"}}}, "warnings": ["MoO₂ is taken to have no magnetic order, and so has no spin here, whether or not r²SCAN would give it a moment.", "Nothing tests how far the two crystals would react in time, or whether this interface could be grown. Other faces, endings or oxygen contents can give very different values."], "caution": "Some of these results are doubtful; see the notes after them.", "substrate": {"formula": "TaAs2", "space_group": "C2/m", "lattice_lengths_A": [9.348, 3.406, 7.78], "face": "(20-1)", "cells_in_the_ending": 1, "outer_planes_before_relaxing": "As₂, Ta at 0.8 Å, Ta at 1.9 Å, As₂ at 2.6 Å", "on_the_relaxed_bare_face": "each element's outermost atom lies at a depth of 0.0 Å for As and 0.9 Å for Ta", "bare_work_function_eV": 5.16}, "film": {"formula": "MoO2", "space_group": "P4_2/mnm", "lattice_lengths_A": [4.912, 4.912, 2.706], "face": "(001)", "cells_in_the_ending": 1, "outer_planes_before_relaxing": "MoO₂, MoO₂ at 1.4 Å, MoO₂ at 2.7 Å", "on_the_relaxed_bare_face": "each element's outermost atom lies at a depth of 0.0 Å for O and 0.2 Å for Mo", "note": "The lattice lengths are the unstrained crystal's, and the bare levels the strained film's.", "bare_work_function_eV": 4.2}, "fit": "4 cells of MoO₂(001) on 4 of TaAs₂(20-1), with [110] along [010], in 92.7 Å² and 180 atoms; the film is strained by −1.9% and −2.1% in the plane and +2.4% along its normal", "values": {"work_of_separation_J_per_m2": 1.77, "shortest_distance_across_A": 2.17, "contact_potential_eV": -0.96}, "standard_errors": {}, "definitions": {"work_of_separation_J_per_m2": "The energy to part the interface into two relaxed slabs, with the film still strained.", "shortest_distance_across_A": "The shortest distance between an atom of the substrate and one of the film.", "contact_potential_eV": "The film's work function less the substrate's, on the bare faces that join."}, "search": ["the learned potential PET-MAD, with D3's dispersion, relaxed 32 placings, and has a work of separation of 1.82 J/m² for this one", "TaAs₂ ends, before relaxing and in one cell of its face, in As₂, Ta at 0.8 Å, Ta at 1.9 Å, As₂ at 2.6 Å", "MoO₂ ends, before relaxing and in one cell of its face, in MoO₂, MoO₂ at 1.4 Å, MoO₂ at 2.7 Å"], "other_endings": [], "bonding": "shortest distance across 2.17 Å (O–Ta, the film's atom first); contacts within 1.17 times their covalent radii and 0.7 Å of both atoms' shortest: O–Ta 3.2 per nm² at 2.17–2.30 Å, Mo–As 8.6 per nm² at 2.49–2.62 Å, Mo–Ta 2.2 per nm² at 2.65–2.75 Å", "structure": {"cell_A": [[-6.812, 0.0, 0.0], [0.0, -13.603, 0.0], [0.0, 0.0, 38.4]], "symbols": "As As Ta Ta As As As As Ta Ta As As As As Ta Ta As As As As Ta Ta As As As As Ta Ta As As As As Ta Ta As As As As Ta Ta As As As As Ta Ta As As As As Ta Ta As As As As Ta Ta As As As As Ta Ta As As As As Ta Ta As As Mo O O Mo O O Mo O O Mo O O Mo O O Mo O O Mo O O Mo O O Mo O O Mo O O Mo O O Mo O O Mo O O Mo O O Mo O O Mo O O Mo O O Mo O O Mo O O Mo O O Mo O O Mo O O Mo O O Mo O O Mo O O Mo O O Mo O O Mo O O Mo O O Mo O O Mo O O Mo O O Mo O O Mo O O Mo O O Mo O O", "substrate_atoms": 72, "positions_from_the_learned_potential_A": [[-5.11, -0.66, 6.76], [-5.11, -4.42, 6.97], [-3.41, -2.54, 7.65], [-5.11, -6.53, 8.68], [-3.41, -4.59, 9.28], [-5.11, -1.69, 9.54], [-5.11, -6.8, 11.41], [-3.41, -3.91, 11.63], [-5.11, -1.96, 12.23], [-3.41, -5.96, 13.33], [-5.11, -4.01, 13.93], [-3.39, -1.12, 14.16], [-3.5, -6.2, 16.1], [-5.12, -3.37, 16.32], [-3.36, -1.43, 16.87], [-5.48, -5.33, 18.2], [-3.6, -3.48, 18.64], [-4.85, -0.46, 18.72], [-1.7, -0.66, 6.76], [-1.7, -4.42, 6.97], [-0.0, -2.54, 7.65], [-1.7, -6.53, 8.68], [-0.0, -4.59, 9.28], [-1.7, -1.69, 9.54], [-1.7, -6.8, 11.41], [-0.0, -3.91, 11.63], [-1.7, -1.96, 12.23], [-0.0, -5.96, 13.33], [-1.7, -4.01, 13.93], [-6.79, -1.13, 14.14], [-0.09, -6.25, 16.04], [-1.66, -3.34, 16.3], [-6.72, -1.34, 16.82], [-1.8, -5.36, 18.07], [-0.22, -3.3, 18.56], [-1.58, -0.5, 18.67], [-3.41, -7.47, 6.76], [-3.4, -11.23, 6.97], [-1.71, -9.34, 7.65], [-3.41, -13.33, 8.68], [-1.71, -11.39, 9.28], [-3.41, -8.49, 9.54], [-3.41, -13.6, 11.41], [-1.7, -10.71, 11.63], [-3.41, -8.76, 12.23], [-1.7, -12.76, 13.33], [-3.41, -10.81, 13.93], [-1.72, -7.91, 14.15], [-1.6, -13.07, 15.99], [-3.44, -10.11, 16.23], [-1.79, -8.17, 16.81], [-3.24, -12.15, 17.85], [-1.53, -10.21, 18.54], [-3.6, -7.27, 18.71], [-6.81, -7.47, 6.76], [-6.81, -11.23, 6.97], [-5.11, -9.34, 7.65], [-0.0, -13.33, 8.68], [-5.11, -11.39, 9.28], [-6.81, -8.49, 9.54], [-0.0, -13.6, 11.41], [-5.11, -10.71, 11.63], [-6.81, -8.76, 12.23], [-5.11, -12.76, 13.33], [-0.0, -10.81, 13.93], [-5.12, -7.9, 14.16], [-5.01, -13.01, 16.03], [-0.01, -10.14, 16.31], [-5.16, -8.18, 16.88], [-6.66, -12.17, 18.09], [-4.88, -10.27, 18.65], [-0.18, -7.42, 18.67], [-0.79, -1.98, 31.36], [-5.77, -1.95, 31.64], [-2.63, -2.02, 31.64], [-4.2, -1.98, 30.25], [-4.26, -3.89, 30.17], [-4.14, -0.08, 30.18], [-0.79, -1.98, 28.88], [-5.68, -1.93, 28.89], [-2.72, -2.05, 28.89], [-4.2, -1.98, 27.61], [-4.26, -3.93, 27.43], [-4.15, -0.03, 27.43], [-0.79, -1.98, 26.01], [-5.66, -1.91, 26.01], [-2.73, -2.05, 26.02], [-4.21, -1.98, 24.56], [-4.23, -3.89, 24.67], [-4.17, -0.08, 24.69], [-0.8, -1.99, 23.27], [-5.72, -1.96, 23.35], [-2.71, -2.02, 23.34], [-4.22, -1.97, 21.95], [-4.1, -4.01, 21.89], [-4.33, -13.54, 21.9], [-0.82, -1.97, 20.66], [-5.71, -1.94, 20.77], [-2.73, -2.02, 20.79], [-0.79, -8.78, 31.36], [-5.77, -8.75, 31.64], [-2.63, -8.82, 31.64], [-4.2, -8.78, 30.25], [-4.26, -10.69, 30.17], [-4.14, -6.88, 30.18], [-0.79, -8.79, 28.88], [-5.68, -8.73, 28.89], [-2.72, -8.85, 28.89], [-4.2, -8.78, 27.61], [-4.26, -10.73, 27.43], [-4.15, -6.84, 27.43], [-0.79, -8.78, 26.01], [-5.66, -8.71, 26.01], [-2.73, -8.86, 26.02], [-4.2, -8.78, 24.56], [-4.31, -10.68, 24.69], [-4.09, -6.88, 24.67], [-0.79, -8.78, 23.28], [-5.71, -8.67, 23.35], [-2.7, -8.85, 23.34], [-4.22, -8.77, 21.95], [-4.37, -10.79, 21.93], [-4.03, -6.72, 21.86], [-0.81, -8.84, 20.66], [-5.7, -8.81, 20.78], [-2.72, -8.82, 20.77], [-4.2, -5.38, 31.36], [-2.36, -5.35, 31.64], [-6.04, -5.42, 31.64], [-0.79, -5.38, 30.25], [-0.85, -7.29, 30.17], [-0.74, -3.48, 30.18], [-4.2, -5.38, 28.88], [-2.27, -5.33, 28.89], [-6.13, -5.45, 28.89], [-0.79, -5.38, 27.61], [-0.85, -7.33, 27.43], [-0.74, -3.44, 27.43], [-4.2, -5.38, 26.01], [-2.26, -5.31, 26.01], [-6.14, -5.46, 26.02], [-0.73, -5.38, 24.48], [-0.85, -7.29, 24.69], [-0.73, -3.48, 24.69], [-4.07, -5.38, 23.41], [-2.16, -5.35, 23.14], [-5.99, -5.45, 23.24], [-0.59, -5.39, 21.83], [-0.78, -7.3, 21.92], [-0.71, -3.49, 21.93], [-3.84, -5.35, 20.34], [-1.78, -5.39, 20.21], [-5.87, -5.37, 20.3], [-4.2, -12.19, 31.36], [-2.36, -12.15, 31.64], [-6.04, -12.22, 31.64], [-0.79, -12.18, 30.25], [-0.85, -0.49, 30.17], [-0.74, -10.28, 30.18], [-4.2, -12.19, 28.88], [-2.27, -12.13, 28.89], [-6.13, -12.25, 28.89], [-0.79, -12.19, 27.61], [-0.85, -0.53, 27.43], [-0.74, -10.24, 27.43], [-4.2, -12.18, 26.01], [-2.26, -12.11, 26.01], [-6.14, -12.26, 26.02], [-0.84, -12.19, 24.52], [-0.86, -0.5, 24.69], [-0.73, -10.27, 24.69], [-4.3, -12.18, 23.43], [-2.39, -12.13, 23.32], [-6.21, -12.25, 23.22], [-1.02, -12.19, 21.82], [-0.87, -0.48, 21.98], [-0.77, -10.3, 22.0], [-4.47, -12.15, 20.36], [-2.5, -12.14, 20.68], [-6.56, -12.2, 20.25]], "relaxed_positions_A": [[-5.11, -0.66, 6.76], [-5.11, -4.42, 6.97], [-3.41, -2.54, 7.65], [-5.11, -6.53, 8.68], [-3.41, -4.59, 9.28], [-5.11, -1.69, 9.54], [-5.11, -6.8, 11.41], [-3.41, -3.91, 11.63], [-5.11, -1.96, 12.23], [-3.41, -5.96, 13.33], [-5.11, -4.01, 13.93], [-3.39, -1.11, 14.16], [-3.48, -6.23, 16.12], [-5.1, -3.38, 16.34], [-3.32, -1.41, 16.87], [-5.38, -5.37, 18.22], [-3.55, -3.44, 18.73], [-4.86, -0.5, 18.76], [-1.7, -0.66, 6.76], [-1.7, -4.42, 6.97], [-0.0, -2.54, 7.65], [-1.7, -6.53, 8.68], [-0.0, -4.59, 9.28], [-1.7, -1.69, 9.54], [-1.7, -6.8, 11.41], [0.0, -3.91, 11.63], [-1.7, -1.96, 12.23], [0.0, -5.96, 13.33], [-1.7, -4.01, 13.93], [-6.8, -1.12, 14.14], [-0.08, -6.23, 16.04], [-1.67, -3.38, 16.33], [-6.74, -1.37, 16.82], [-1.82, -5.39, 18.13], [-0.19, -3.37, 18.6], [-1.54, -0.5, 18.71], [-3.41, -7.47, 6.76], [-3.4, -11.23, 6.97], [-1.71, -9.34, 7.65], [-3.41, -13.33, 8.68], [-1.71, -11.39, 9.28], [-3.41, -8.49, 9.54], [-3.41, -13.6, 11.41], [-1.7, -10.71, 11.63], [-3.41, -8.76, 12.23], [-1.7, -12.76, 13.33], [-3.41, -10.81, 13.93], [-1.71, -7.9, 14.15], [-1.59, -13.06, 16.01], [-3.45, -10.12, 16.26], [-1.76, -8.19, 16.81], [-3.29, -12.18, 17.84], [-1.52, -10.26, 18.59], [-3.56, -7.38, 18.77], [-6.81, -7.47, 6.76], [-6.81, -11.23, 6.97], [-5.11, -9.34, 7.65], [-0.0, -13.33, 8.68], [-5.11, -11.39, 9.28], [-6.81, -8.49, 9.54], [0.0, -13.6, 11.41], [-5.11, -10.71, 11.63], [-6.81, -8.76, 12.23], [-5.11, -12.76, 13.33], [0.0, -10.81, 13.93], [-5.12, -7.89, 14.16], [-5.02, -13.04, 16.05], [-0.01, -10.16, 16.31], [-5.17, -8.17, 16.86], [-6.64, -12.18, 18.08], [-4.88, -10.27, 18.67], [-0.16, -7.41, 18.67], [-0.7, -2.0, 31.4], [-5.68, -1.96, 31.68], [-2.54, -2.04, 31.68], [-4.11, -2.0, 30.3], [-4.16, -3.9, 30.22], [-4.05, -0.1, 30.22], [-0.7, -2.0, 28.93], [-5.59, -1.94, 28.93], [-2.63, -2.06, 28.94], [-4.11, -2.0, 27.65], [-4.16, -3.95, 27.48], [-4.05, -0.05, 27.48], [-0.7, -2.0, 26.06], [-5.57, -1.93, 26.06], [-2.64, -2.07, 26.06], [-4.12, -2.0, 24.58], [-4.15, -3.9, 24.73], [-4.07, -0.1, 24.74], [-0.72, -2.01, 23.21], [-5.65, -1.99, 23.36], [-2.61, -2.04, 23.35], [-4.14, -1.99, 22.0], [-4.05, -4.05, 21.95], [-4.19, -13.6, 21.99], [-0.75, -1.99, 20.68], [-5.64, -1.92, 20.77], [-2.65, -2.11, 20.79], [-0.7, -8.8, 31.4], [-5.68, -8.76, 31.68], [-2.54, -8.84, 31.68], [-4.11, -8.8, 30.3], [-4.16, -10.7, 30.22], [-4.05, -6.9, 30.22], [-0.7, -8.8, 28.93], [-5.59, -8.74, 28.93], [-2.63, -8.86, 28.94], [-4.11, -8.8, 27.65], [-4.16, -10.75, 27.48], [-4.05, -6.85, 27.48], [-0.7, -8.8, 26.06], [-5.57, -8.73, 26.06], [-2.64, -8.87, 26.06], [-4.11, -8.8, 24.62], [-4.21, -10.7, 24.74], [-4.0, -6.89, 24.73], [-0.71, -8.8, 23.51], [-5.62, -8.69, 23.39], [-2.6, -8.87, 23.38], [-4.12, -8.79, 22.06], [-4.26, -10.78, 22.03], [-3.99, -6.76, 21.98], [-0.72, -8.88, 20.6], [-5.67, -8.86, 20.83], [-2.59, -8.76, 20.8], [-4.11, -5.4, 31.4], [-2.27, -5.36, 31.68], [-5.95, -5.44, 31.68], [-0.7, -5.4, 30.3], [-0.76, -7.3, 30.22], [-0.65, -3.5, 30.22], [-4.11, -5.4, 28.93], [-2.18, -5.34, 28.93], [-6.04, -5.46, 28.94], [-0.7, -5.4, 27.65], [-0.76, -7.35, 27.48], [-0.65, -3.45, 27.48], [-4.11, -5.4, 26.06], [-2.17, -5.33, 26.06], [-6.05, -5.47, 26.06], [-0.66, -5.37, 24.54], [-0.77, -7.25, 24.79], [-0.65, -3.46, 24.73], [-4.01, -5.39, 23.45], [-2.09, -5.36, 23.21], [-5.94, -5.45, 23.31], [-0.51, -5.49, 21.85], [-0.7, -7.37, 22.08], [-0.62, -3.54, 21.97], [-3.8, -5.38, 20.35], [-1.79, -5.45, 20.3], [-5.82, -5.44, 20.37], [-4.11, -12.2, 31.4], [-2.27, -12.16, 31.68], [-5.95, -12.24, 31.68], [-0.7, -12.2, 30.3], [-0.76, -0.5, 30.22], [-0.65, -10.3, 30.22], [-4.11, -12.2, 28.93], [-2.18, -12.14, 28.93], [-6.04, -12.26, 28.94], [-0.7, -12.2, 27.65], [-0.76, -0.55, 27.48], [-0.65, -10.25, 27.48], [-4.11, -12.2, 26.06], [-2.17, -12.13, 26.06], [-6.05, -12.27, 26.06], [-0.73, -12.24, 24.59], [-0.76, -0.55, 24.73], [-0.63, -10.33, 24.79], [-4.19, -12.2, 23.46], [-2.26, -12.14, 23.38], [-6.09, -12.26, 23.28], [-0.89, -12.13, 21.89], [-0.81, -0.46, 22.01], [-0.69, -10.26, 22.17], [-4.31, -12.16, 20.4], [-2.42, -12.12, 20.75], [-6.37, -12.17, 20.36]], "largest_force_eV_per_A": 0.098}, "notes_on_the_results": {"warnings": ["TaAs₂ has few states at its Fermi level, which its faces, strain or doping can therefore move, and it's calculated without spin–orbit coupling."]}, "run_times": ["structure search with the learned potential PET-MAD and D3 (180 atoms): 361 s on 16 vCPUs (AMD EPYC).", "r²SCAN+rVV10 relaxation of a slab in our DFT code, 3 runs (72 to 180 atoms): 340 to 2,705 s each on 16 vCPUs (Intel Xeon).", "r²SCAN+rVV10 single point of a slab in our DFT code, 2 runs (108 to 180 atoms): 122 to 832 s each on 60 vCPUs (AMD EPYC, Intel Xeon).", "r²SCAN+rVV10 single point of a slab in our DFT code (72 atoms): 231 s on 16 vCPUs (Intel Xeon)."]}